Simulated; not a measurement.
{"formula": "CuTe2I", "space_group": "P2_1/c", "property": "band gap", "method": {"name": "HSE06, without phonons or spin–orbit coupling, but for the values that name the coupling", "program": "dft", "known_error": "In our tests on 80 compounds of Cu or Ag, HSE06 missed the measured gap by 0.35 eV on average, and was usually too narrow."}, "notes": ["HSE06's band edges were sought on its k-mesh, at points where the ground state's bands lie at or near their edges, and where its own levels pointed to a narrower gap. So a place that symmetry doesn't fix is usually taken from those bands, and is only rough.", "The change that spin–orbit coupling makes to the gap is from HSE06 made self-consistent with it.", "Coordinates of k are in the reciprocal axes of the conventional cell."], "caution": "The crystal's structure or ground state is in some doubt; see the notes after the results.", "values": {"band_gap_eV": 1.46, "gap_type": "indirect", "valence_top_at": "near k = (0.32, 0.4, −0.6)", "conduction_bottom_at": "Γ", "least_direct_gap_eV": 1.59, "least_direct_gap_at": "near k = (0.4, 0.23, 0.03)", "band_gap_with_spin_orbit_eV": 1.38, "least_direct_gap_with_spin_orbit_eV": 1.48}, "measured": ["Measured: optical gap 1.2 eV (single crystal, 298 K, spectral reflectance)."], "structure": {"cell": {"a": 8.658, "b": 5.013, "c": 12.852, "beta": 115.95}, "sites": [["Cu", "4e", 0.1909, 0.1422, 0.2507], ["Te", "4e", 0.2819, 0.0076, 0.646], ["Te", "4e", 0.42, 0.7063, 0.854], ["I", "4e", 0.0936, 0.1054, 0.8896]], "relaxed_in": "r²SCAN+rVV10", "starting_structure": "a measured one from the Crystallography Open Database"}, "ground_state": {"method": "r²SCAN+rVV10", "program": "dft", "energy_above_hull_meV_per_atom": 0, "band_gap_eV": 0.88, "band_gap_with_spin_orbit_eV": 0.83, "magnetic_order": "none"}, "notes_on_the_results": {"notes": ["The remaining notes are on the crystal's structure and ground state.", "Learned potentials relaxed some other structures of this formula and put them higher, and DFT didn't calculate them, so one may still be lower."]}, "run_times": {"this_property": ["HSE06 single point with band energies (16 atoms, 36 k-points, bands at 10 k-points): 56 s on 32 vCPUs (AMD EPYC).", "HSE06 single point with band energies (16 atoms, 8 k-points, bands at 2 k-points): 33 s on 16 vCPUs (AMD EPYC).", "HSE06+SOC single point with band energies (16 atoms, 8 k-points, bands at 2 k-points): 1.7 min on 32 vCPUs (AMD EPYC).", "Together these used 93 vCPU-minutes."]}}